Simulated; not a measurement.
{"formula": "ZnSnAs2", "space_group": "I-42d", "property": "the electronic and static permittivities, Born charges and optical vibrations at Γ", "method": {"name": "the dielectric response, starting from the crystal as relaxed in PBE0", "program": "our DFT code", "as_run": ["Our DFT code calculated the response to a field and the vibrations at Γ by perturbation theory in PBE0, for the relaxed crystal. The force constants come from a coarser k-mesh than usual, and are corrected by the change that r²SCAN shows between the two."], "in_general": "Perturbation theory gives the electronic permittivity and, except in most magnets, the Born charges. Where it can't take the ground state's functional, another stands in. Harmonic vibrations give the ions' part. Against measurements, r²SCAN's electronic permittivity was typically 5% off (HSE06's 2%), at worst 31% high or 66% low, and the top frequency 3%. Across 120 crystals, r²SCAN's static permittivity was typically 4% off below 20, and 21% above. Our DFT code gives the electrons' response and force constants. A repeat uses VASP. Our own scripts take slopes where runs give only forces or Berry phases, impose symmetry and sum rules, find the modes, and apply Gonze and Lee's formulas."}, "notes": ["Our DFT code calculated the response to a field and the vibrations at Γ by perturbation theory in PBE0, for the relaxed crystal. The force constants come from a coarser k-mesh than usual, and are corrected by the change that r²SCAN shows between the two."], "caution": "Some of these results are doubtful; see the notes after them.", "values": {"electronic_permittivity": null, "static_permittivity": null, "refractive_index": null, "birefringence": null, "lowest_optical_vibration_at_Γ_in_cm⁻¹": null, "highest_vibration_at_Γ_without_the_longitudinal_shift_in_cm⁻¹": null, "highest_vibration_at_Γ_with_the_longitudinal_shift_in_cm⁻¹": null}, "structure": {"cell": {"a": 5.878, "c": 11.771}, "sites": [["Zn", "4a", 0, 0, 0], ["Sn", "4b", 0, 0, 0.5], ["As", "8d", 0.2304, 0.25, 0.125]], "relaxed_in": "PBE0", "starting_structure": "a measured one from the Crystallography Open Database"}, "notes_on_the_results": {"notes": ["This tool's values are printed only as calculated, and are too unsure to count as results. The response to a field didn't converge with the k-points of our usual mesh, nor with those of a finer one.", "Electronic permittivity ε∞, with the ions held: 11.12 in the plane of a and b and 11.25 along c, with a mean of 11.16. Well below the gap and above the vibrations, the mean gives a refractive index of 3.341, and the birefringence is 0.019, with the higher index for a field along c.", "Born charges in e, as means over directions: Zn +1.96, Sn +2.30, As −2.13 (principal values −2.43, −2.01 and −1.95).", "Static permittivity, with the ions free and the cell held: 13.2 in the plane of a and b and 13.4 along c, with a mean of 13.3. Of the 2.11 that the ions add to the mean, 1.01 comes from the vibration at 235 cm⁻¹ (kinetic energy 57% As and 36% Sn), 0.69 from that at 234 cm⁻¹ (54% As, 28% Zn and 18% Sn) and 0.17 from that at 221 cm⁻¹ (60% As and 38% Zn). The polar vibrations' mean frequency, weighted by what each adds and taken over inverse squares, is 228 cm⁻¹. That leaves out those under 166 cm⁻¹, which together add only 0.03.", "Optical vibrations at Γ, without the longitudinal shift, in cm⁻¹: 67* (×2), 83*, 87, 93* (×2), 166* (×2), 185, 187, 192, 206, 221* (×2), 229* (×2), 234*, 235* (×2), 237, 238*. Those marked * are infrared-active. The lowest one's kinetic energy is 36% As, 32% Zn and 32% Sn, and the highest one's 72% As, 15% Sn and 13% Zn. With the field that a long polar wave brings, the highest frequency in any direction is 254 cm⁻¹, and that vibration's kinetic energy is 54% As, 28% Zn and 18% Sn."], "on_the_method": {"caveats": ["This tool's values are printed only as calculated, and are too unsure to count as results."]}}, "run_times": {"this_calculation": ["Our DFT code, PBE0 DFPT Γ-point phonons with their ground state (8 atoms, 32 k-points): 6.5 min on 16 vCPUs (Intel Xeon).", "Our DFT code, r²SCAN DFPT Γ-point phonons with their ground state (8 atoms, 32 k-points): 2.8 min on 4 vCPUs (Intel Xeon).", "Our DFT code, r²SCAN DFPT Γ-point phonons with their ground state (8 atoms, 200 k-points): 3.8 min on 16 vCPUs (Intel Xeon).", "Our DFT code, PBE0 single point (8 atoms, 36 k-points): 1.9 min on 16 vCPUs (Intel Xeon).", "Our DFT code, PBE0 DFPT permittivity and Born charges with their ground state (8 atoms, 36 k-points): 5.4 min on 16 vCPUs (Intel Xeon).", "Our DFT code, PBE0 DFPT permittivity and Born charges with their ground state (8 atoms, 147 k-points): 30 min on 32 vCPUs (AMD EPYC).", "Together these used 21 vCPU-hours."]}}